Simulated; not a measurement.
{"formula": "Sc4AsO2", "space_group": "Cccm", "property": "plasma frequency and Fermi velocity", "method": {"name": "r²SCAN", "program": "The DFT code and BoltzTraP2 26.3.1", "known_error": "In our tests on 28 metals, its plasma frequencies missed the measured ones by 13% in the median and were mostly too high, most of all in the magnets Fe and FeSn, at 1.7 and 2.6 times the measured."}, "notes": ["BoltzTraP2 interpolated the bands from 524 irreducible k-points. The sums over the Fermi surface are at 300 K, without spin–orbit coupling. The plasma frequency is Drude's, unscreened. All electrons are taken to have one mean free path λ, which isn't calculated. Correlations that make electrons heavier are left out.", "These are the figures of the magnetic order that is given, and can change much with that order."], "caution": "The crystal's structure or ground state is in some doubt; see the notes after the results.", "values": {"plasma_frequency_eV": 1.88, "rms_fermi_velocity_1e5_m_per_s": 2.27, "resistivity_times_mean_free_path_1e-16_ohm_m2": 32.8, "lowest_plasma_frequency_eV": 1.21, "highest_plasma_frequency_eV": 2.17, "resistivity_times_mean_free_path_along_best_axis_1e-16_ohm_m2": 24.1, "resistivity_times_mean_free_path_along_worst_axis_1e-16_ohm_m2": 78.8}, "structure": {"cell": {"a": 5.874, "b": 9.368, "c": 9.091}, "sites": [["Sc", "8k", 0.25, 0.25, 0.1672], ["Sc", "8l", 0.2239, 0.5823, 0], ["As", "4a", 0, 0, 0.25], ["O", "8l", 0.1198, 0.3737, 0]], "relaxed_in": "r²SCAN", "starting_structure": "a calculated one from the Alexandria database"}, "ground_state": {"method": "r²SCAN", "program": "dft", "energy_above_hull_meV_per_atom": 110, "magnetic_order": "antiferromagnetic"}, "notes_on_the_results": {"notes": ["The plasma frequency is 2.17 eV along b, 2.11 along a and 1.21 along c, with a root mean square of 1.88. On their own k-mesh, these sums have 0.47 states per eV and atom at the Fermi level.", "The resistivity times λ is 24.1 × 10⁻¹⁶ Ω m² along b, 26.9 along a and 78.8 along c, with a harmonic mean of 32.8.", "The remaining notes are on the crystal's structure and ground state.", "Only some starts reach its moments, and DFT often gives such a metal moments that the real one lacks, so this one's may not be real."]}, "run_times": {"this_property": ["r²SCAN single point with band energies, 7 runs (28 atoms, 180 k-points, spin-polarised): from 49 s (bands at 36 k-points) to 5.6 min (bands at 524 k-points) on 16 vCPUs, summing to 24 min.", "BoltzTraP2, band interpolation and Boltzmann transport, 4 runs (28 atoms, 20 bands): from 4 s (36 irreducible k-points) to 8 s (524 irreducible k-points) on 4 vCPUs (AMD EPYC), summing to 20 s.", "Together these used 6.4 vCPU-hours."]}}